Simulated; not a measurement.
{"material": "amorphous SiO₂/largely crystalline HfO₂ with an oxide layer of 75% In and 25% Sr", "family": "dipole layers between amorphous silica and largely crystalline hafnia", "design": {"dopant": "In", "codopant": "Sr", "share": 25}, "added_cations_1e14_per_cm2": {"In": 5.44, "Sr": 1.81}, "method": "Learned potentials made this structure. NEP89 quenched the two films, and PET-MAD relaxed them, and then, with every mass set to 25 u, melted the middle of the stack at 5000 K, held it at 3200 K for 4.5 ps, cooled it to 1400 K in 9 ps and then to 100 K, and relaxed it. r²SCAN at 500 eV (PAW, Γ point, dipole correction) then relaxed it for up to 12 steps, towards 0.12 eV/Å. Atoms tagged 0 stayed where the potentials put them, and those tagged 2 moved as one body. The undoped stacks' and crystalline oxides' values were calculated beforehand in the DFT code, with the same PAW files. A threshold shift is the vacuum step of a blank, which is the same stack with a layer of HfO₂, less this stack's.", "check_against_measurements": "This method missed its check: for six elements, differences between mean shifts were 0.32 V off, where 0.25 was allowed and predicting no change gives 0.44. That supports a large change's direction, and not its size. The other quantities are unchecked. No measured shift was compared for In. Measured with Sr alone, in other stacks: the most negative of five caps of unknown dose (Kirsch et al., Applied Physics Letters, 2008), whose shifts were 0.25 to 0.6 V in size (Sivasubramani et al., VLSI Symposium 2007).", "limits": "There is no silicon channel, gate metal or fixed charge, and the layer was put at the interface by hand. The potentials have no explicit long-range electrostatics. PET-MAD's energies favour large dipoles more than r²SCAN's do, so it probably exaggerates differences between layers. The slab's free faces can set its gap. The melt's height is fixed by an assumed volume for each oxide, which the added thickness mostly repeats.", "note": "This is one small glass. Its step scatters from glass to glass by 0.6 to 1.2 V, depending on the layer, so only the mean of many is a prediction. A state's shares are as the DFT code divides it among the atoms, and another division would give other shares.", "zero_of_the_shifts": "The blank only adds HfO₂ to HfO₂, which should shift nothing, yet its vacuum step lies 0.26 ± 0.05 V from that of the stack with no layer, for an unknown cause. So the zero of these shifts is unsure by about that much, and those from the blank were mostly more negative than the measured ones.", "threshold_shift_of_all_cells_V": {"mean": -0.549, "standard_error": 0.076, "cells": 127, "mean_from_the_stack_with_no_layer": -0.278}, "r2SCAN": {"vacuum_step_hafnia_less_silica_eV": -2.043, "slab_gap_eV": 2.807, "highest_filled_state_shares": {"Si": 0.03, "O": 0.96, "Hf": 0.0, "In": 0.01, "Sr": 0.0}, "lowest_empty_state_shares": {"Si": 0.02, "O": 0.55, "Hf": 0.06, "In": 0.36, "Sr": 0.01}, "threshold_shift_V": 0.11, "largest_force_left_eV_per_angstrom": 1.34, "dopants": {"In": {"effective_coordination_number": 4.91, "oxygen_bond_angstrom": 2.143, "share_of_its_oxygens_on_Si": 0.38, "share_of_its_oxygens_on_Hf": 0.69}, "Sr": {"effective_coordination_number": 5.69, "oxygen_bond_angstrom": 2.617, "share_of_its_oxygens_on_Si": 0.67, "share_of_its_oxygens_on_Hf": 0.33}}, "Si_O_Si_bridges": 42, "oxygens_on_one_Si": 13, "O_O_bonds": 0}, "structure_from_the_learned_potentials": {"cell_angstrom": [10.5, 10.5, 29.0], "elements": "Si O O O O Si Si O O O Si O Si O O Si Si O Si Si O O O O O O O Si O O Si O O O O O O O Si O Si Si O O Si O Si O O O O Si O O O O Si O O O Si O O Si O O Si O O Si Si Si O Hf Hf O O O O O O O O Hf O Hf O O O O O Hf O Hf O Hf O O O O O Hf Hf O O Hf Hf O O O O O Hf Hf O O O O Hf Hf O O O O Hf Hf O O O O Hf Hf O O Hf Hf O Hf Hf O O O Hf O In O O O O In O O Sr Sr In O In In O In O O O", "tags": "0000010110110111001010101011001011000011011001010110110111100001101001002212221211111122212121211221211122121112221111221221121112222221122122111111111111111111111", "positions_angstrom": [[2.89, 8.423, 5.834], [7.888, 6.806, 6.182], [8.286, 2.009, 7.16], [9.665, 8.575, 5.686], [4.387, 8.602, 5.258], [5.862, 3.56, 14.361], [6.776, 9.222, 8.715], [4.31, 3.203, 10.051], [9.112, 8.257, 13.786], [8.072, 8.752, 7.851], [8.072, 8.058, 14.989], [10.233, 4.255, 10.046], [1.938, 3.24, 6.9], [7.198, 10.404, 9.673], [9.792, 4.599, 15.363], [9.134, 5.496, 9.949], [1.843, 8.073, 8.375], [3.144, 2.26, 6.421], [0.034, 4.994, 16.756], [1.388, 6.0, 6.375], [6.514, 2.099, 10.535], [4.971, 0.527, 5.668], [0.084, 8.623, 18.22], [1.742, 9.541, 5.476], [9.385, 5.748, 13.13], [8.966, 5.626, 8.37], [6.688, 8.862, 14.971], [8.526, 5.206, 14.422], [0.643, 9.047, 7.833], [0.4, 2.81, 6.596], [10.476, 1.087, 10.264], [2.182, 4.626, 6.138], [5.656, 2.0, 14.89], [7.729, 7.595, 11.917], [7.006, 9.18, 5.423], [5.868, 2.868, 6.113], [1.496, 6.551, 7.907], [10.315, 5.756, 6.078], [1.398, 8.844, 11.334], [7.561, 5.456, 10.449], [8.16, 8.385, 6.257], [7.424, 0.835, 10.982], [6.812, 0.27, 12.332], [10.125, 0.452, 6.206], [8.85, 5.644, 6.746], [0.762, 10.252, 10.745], [0.329, 9.528, 6.296], [2.001, 8.151, 9.967], [4.987, 1.571, 8.172], [1.103, 2.233, 10.667], [9.761, 6.713, 10.761], [9.874, 1.693, 7.178], [9.035, 1.183, 11.004], [6.426, 7.912, 9.623], [2.157, 7.042, 5.398], [7.798, 6.441, 15.158], [6.748, 6.859, 10.845], [2.189, 4.584, 11.07], [1.44, 5.756, 16.66], [5.635, 9.435, 7.588], [4.702, 1.822, 6.579], [6.578, 3.609, 8.474], [3.113, 8.473, 7.45], [9.339, 7.307, 12.338], [1.186, 0.717, 15.419], [1.97, 3.516, 8.485], [1.297, 3.753, 9.986], [10.328, 1.296, 8.662], [8.047, 4.34, 6.282], [5.6, 2.625, 9.307], [7.188, 3.207, 7.004], [5.518, 9.542, 5.975], [3.484, 2.233, 21.914], [10.483, 0.762, 23.307], [1.952, 7.678, 17.956], [6.979, 2.232, 21.919], [5.228, 4.72, 23.684], [5.234, 7.161, 23.735], [5.151, 6.21, 19.894], [5.235, 9.969, 23.68], [2.391, 3.449, 15.676], [1.78, 8.899, 20.055], [9.705, 5.954, 17.746], [3.428, 10.28, 19.614], [3.559, 1.36, 17.353], [10.417, 5.037, 19.67], [10.48, 4.76, 21.727], [10.478, 7.484, 21.922], [10.488, 10.012, 21.723], [8.732, 6.199, 19.951], [1.736, 9.967, 23.678], [5.288, 7.661, 18.501], [3.481, 4.761, 21.728], [3.468, 5.047, 19.645], [10.481, 2.235, 21.921], [6.953, 5.0, 19.592], [1.712, 0.887, 19.45], [3.482, 7.482, 21.924], [8.729, 4.72, 23.683], [6.91, 6.437, 18.104], [6.986, 7.48, 21.916], [2.928, 1.459, 15.137], [8.575, 7.648, 18.363], [3.594, 3.937, 17.999], [1.736, 1.908, 23.73], [3.484, 0.762, 23.305], [3.439, 5.125, 16.069], [8.727, 7.164, 23.742], [5.048, 3.71, 12.989], [5.227, 4.451, 15.564], [7.11, 3.629, 18.12], [3.488, 10.006, 21.724], [6.982, 6.014, 23.311], [8.73, 3.35, 22.209], [3.578, 8.925, 18.126], [3.751, 6.484, 17.662], [5.229, 8.89, 20.121], [0.071, 3.656, 17.794], [6.98, 0.764, 23.31], [8.731, 8.6, 22.207], [7.074, 1.118, 17.991], [1.729, 4.716, 23.683], [8.735, 9.973, 23.675], [5.22, 3.694, 20.06], [8.674, 2.205, 18.451], [1.731, 8.598, 22.207], [1.698, 8.44, 16.051], [2.564, 2.152, 13.352], [3.965, 10.211, 14.507], [5.229, 1.913, 23.737], [5.23, 3.352, 22.209], [5.234, 8.598, 22.208], [1.725, 7.159, 23.736], [6.982, 10.01, 21.726], [10.477, 6.012, 23.312], [6.917, 10.33, 19.613], [1.707, 3.701, 20.032], [1.732, 3.35, 22.207], [3.478, 6.012, 23.314], [1.658, 6.183, 19.396], [8.729, 1.913, 23.736], [6.983, 4.758, 21.728], [10.498, 10.177, 19.603], [5.123, 0.883, 19.682], [2.86, 8.387, 14.27], [8.731, 0.924, 19.976], [2.646, 9.212, 12.302], [3.084, 6.308, 14.45], [8.906, 8.502, 16.348], [4.31, 4.743, 11.408], [6.894, 8.912, 18.175], [8.864, 3.612, 20.007], [3.336, 1.115, 11.53], [1.353, 4.26, 13.463], [1.936, 2.518, 18.107], [10.056, 0.782, 17.805], [5.29, 2.425, 18.159], [6.022, 0.082, 14.206], [0.386, 8.047, 12.28], [0.068, 9.791, 16.285], [8.725, 8.897, 20.011], [5.298, 6.462, 11.419], [7.469, 4.004, 14.18]]}, "structure_after_r2SCAN": {"cell_angstrom": [10.5, 10.5, 29.0], "elements": "Si O O O O Si Si O O O Si O Si O O Si Si O Si Si O O O O O O O Si O O Si O O O O O O O Si O Si Si O O Si O Si O O O O Si O O O O Si O O O Si O O Si O O Si O O Si Si Si O Hf Hf O O O O O O O O Hf O Hf O O O O O Hf O Hf O Hf O O O O O Hf Hf O O Hf Hf O O O O O Hf Hf O O O O Hf Hf O O O O Hf Hf O O O O Hf Hf O O Hf Hf O Hf Hf O O O Hf O In O O O O In O O Sr Sr In O In In O In O O O", "tags": "0000010110110111001010101011001011000011011001010110110111100001101001002212221211111122212121211221211122121112221111221221121112222221122122111111111111111111111", "positions_angstrom": [[2.89, 8.423, 5.834], [7.888, 6.806, 6.182], [8.286, 2.009, 7.16], [9.665, 8.575, 5.686], [4.387, 8.602, 5.258], [6.36, 4.046, 14.268], [6.776, 9.222, 8.715], [4.302, 3.319, 10.023], [9.178, 8.859, 13.319], [8.072, 8.752, 7.851], [8.344, 8.747, 14.698], [10.31, 4.515, 10.142], [1.938, 3.24, 6.9], [7.28, 10.395, 9.673], [10.265, 5.431, 15.158], [9.169, 5.695, 9.938], [1.843, 8.073, 8.375], [3.144, 2.26, 6.421], [0.517, 5.966, 16.467], [1.388, 6.0, 6.375], [6.301, 1.986, 10.536], [4.971, 0.527, 5.668], [0.523, 9.702, 17.797], [1.742, 9.541, 5.476], [9.504, 6.159, 12.939], [8.966, 5.626, 8.37], [6.874, 9.399, 14.929], [8.842, 5.818, 14.376], [0.643, 9.047, 7.833], [0.4, 2.81, 6.596], [10.447, 1.225, 10.262], [2.182, 4.626, 6.138], [6.061, 2.618, 15.084], [7.664, 7.711, 11.906], [7.006, 9.18, 5.423], [5.868, 2.868, 6.113], [1.496, 6.551, 7.907], [10.315, 5.756, 6.078], [1.421, 9.025, 11.255], [7.64, 5.558, 10.492], [8.16, 8.385, 6.257], [7.451, 0.908, 10.925], [7.049, 0.391, 12.377], [10.125, 0.452, 6.206], [8.85, 5.644, 6.746], [0.54, 10.306, 10.754], [0.329, 9.528, 6.296], [2.058, 8.3, 9.942], [4.987, 1.571, 8.172], [1.089, 2.357, 10.664], [9.694, 7.11, 10.53], [9.874, 1.693, 7.178], [8.99, 1.463, 10.918], [6.372, 7.939, 9.636], [2.157, 7.042, 5.398], [8.192, 7.134, 15.028], [6.705, 6.893, 10.865], [2.282, 4.789, 10.926], [1.927, 6.692, 16.362], [5.635, 9.435, 7.588], [4.702, 1.822, 6.579], [6.578, 3.609, 8.474], [3.113, 8.473, 7.45], [9.354, 7.635, 12.11], [1.505, 1.619, 14.703], [1.97, 3.516, 8.485], [1.332, 3.895, 9.977], [10.328, 1.296, 8.662], [8.047, 4.34, 6.282], [5.553, 2.663, 9.274], [7.188, 3.207, 7.004], [5.518, 9.542, 5.975], [3.982, 3.348, 21.494], [10.981, 1.878, 22.887], [2.431, 8.73, 17.683], [7.477, 3.348, 21.499], [5.726, 5.835, 23.264], [5.732, 8.276, 23.315], [5.636, 7.301, 19.501], [5.733, 11.085, 23.26], [2.656, 4.317, 15.505], [2.28, 9.929, 19.569], [10.195, 7.008, 17.368], [3.956, 11.357, 19.138], [3.874, 2.226, 16.92], [10.897, 6.133, 19.29], [10.978, 5.876, 21.307], [10.976, 8.599, 21.502], [10.987, 11.127, 21.303], [9.228, 7.299, 19.572], [2.234, 11.082, 23.258], [5.785, 8.686, 18.072], [3.979, 5.876, 21.308], [4.017, 6.051, 19.221], [10.979, 3.35, 21.501], [7.427, 6.01, 19.175], [2.21, 1.926, 19.124], [3.98, 8.597, 21.504], [9.227, 5.835, 23.263], [7.405, 7.457, 17.718], [7.484, 8.595, 21.496], [3.24, 2.439, 14.818], [9.057, 8.684, 17.982], [4.14, 4.837, 17.624], [2.234, 3.024, 23.31], [3.982, 1.878, 22.885], [3.836, 5.985, 15.745], [9.226, 8.28, 23.322], [5.996, 3.836, 12.774], [5.494, 5.052, 15.184], [7.574, 4.632, 17.698], [3.986, 11.122, 21.304], [7.48, 7.129, 22.891], [9.228, 4.465, 21.789], [4.088, 9.931, 17.685], [4.222, 7.429, 17.275], [5.719, 9.996, 19.681], [0.518, 4.699, 17.556], [7.479, 1.88, 22.89], [9.229, 9.715, 21.787], [7.667, 2.109, 17.536], [2.227, 5.832, 23.263], [9.234, 11.088, 23.255], [5.727, 4.792, 19.669], [9.19, 3.284, 18.042], [2.229, 9.713, 21.787], [2.084, 9.413, 15.732], [3.317, 3.373, 13.069], [4.205, 11.114, 14.071], [5.727, 3.028, 23.317], [5.729, 4.467, 21.789], [5.733, 9.713, 21.788], [2.223, 8.274, 23.316], [7.48, 11.125, 21.306], [10.975, 7.128, 22.892], [7.426, 11.394, 19.178], [2.232, 4.759, 19.632], [2.23, 4.466, 21.787], [3.977, 7.127, 22.894], [2.148, 7.23, 19.044], [9.228, 3.028, 23.316], [7.481, 5.873, 21.308], [10.989, 11.259, 19.182], [5.624, 1.981, 19.108], [3.231, 9.119, 14.033], [9.262, 2.011, 19.554], [2.655, 9.673, 12.104], [3.408, 7.053, 14.117], [9.348, 9.406, 15.864], [4.398, 4.566, 11.695], [7.398, 9.947, 17.777], [9.292, 4.714, 19.609], [3.45, 1.44, 11.455], [1.538, 5.506, 13.113], [2.376, 3.534, 17.781], [10.635, 1.871, 17.356], [5.812, 3.349, 17.425], [6.306, 0.728, 14.232], [0.605, 8.03, 12.207], [0.469, 10.797, 15.854], [9.215, 9.993, 19.602], [5.277, 6.378, 11.397], [7.93, 4.506, 14.452]]}, "run_times": ["melt and quench of 2 cells with the learned potential PET-MAD, 64 runs (163 atoms): 2,027 to 4,912 s each on 4 vCPUs (AMD EPYC, Intel Xeon).", "r²SCAN relaxation, 127 runs (163 atoms): 136 to 1,043 s each on 16 vCPUs (AMD EPYC, Intel Xeon).", "HSE06 single point, 4 runs (163 atoms): 420 to 833 s each on 16 vCPUs (AMD EPYC, Intel Xeon)."]}